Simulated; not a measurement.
{"formula": "MoS2", "space_group": "P6_3/mmc", "property": "point defect", "of": {"defect": "Hf on Mo's site"}, "method": {"name": "DD-RSH-CAM supercell at one k-point, with the atoms relaxed from where r²SCAN+rVV10 left them after a search in PBEsol, and corrected for its size, with r²SCAN+rVV10's changes of energy in a larger supercell of 114 atoms", "program": "VASP 6.6.1, with our DFT code for the band gap and the permittivities, and pydefect 0.10.1 for the correction", "known_error": "Only four levels of V to Ni in semiconductors were checked, which were 0.5 eV from measured ones on average and up to 1.2; those tests had no larger supercell, no relaxation in the hybrid and no 4d or 5d guest. This method failed a later check on impurities of many sorts, though it would have passed without the cases in Ge. It missed 6 of 24 measured levels, and we allowed at most a fifth. With each missed one put at a band edge, it was off by 19% of the gap on average, and a guess of mid-gap by 28%. That leaves out 82 more, which it hadn't settled or hadn't been run for. Of the 17 in hosts other than Ge it missed 3, and was off by 14%, against that guess's 25%."}, "notes": ["Charges from +2 to −2 were calculated, in a supercell of 54 atoms whose images lie 9.5 Å apart. There, at one mean-value k-point, away from Γ, VASP relaxed 19 defect structures with PBEsol, and then, with r²SCAN+rVV10, the best at each charge that the defect held. A relaxation stops, often at its first step in the second functional, once it is predicted to gain under 4 meV more in the first or 8 meV in the second, and that gain is counted. One that runs out of steps may have up to 50 meV left. The size correction (after Kumagai and Oba) uses a static permittivity of 5.8 to 14.8 by axis.", "Where Hf has a partly filled d or f shell, its levels are less sure, since its starting structures and spins come from semilocal functionals, and a hybrid too can misplace such a shell.", "Each charge's spin was chosen at a k-point that splits degenerate levels, and in PBEsol unless another came close there, so a higher one may be the true one. An electron that might trap itself beside it wasn't sought. Only the nearest neighbours are listed, so longer bonds may be left out.", "Spin–orbit coupling is left out, though it is strong in the 5d shell of Hf, so any level or spin that involves that shell is less sure."], "caution": "The crystal's structure or ground state is in some doubt; see the notes after the results.", "structure": {"cell": {"a": 3.173, "c": 12.435}, "sites": [["Mo", "2c", "1/3", "2/3", 0.25], ["S", "4f", "1/3", "2/3", 0.6249]], "relaxed_in": "r²SCAN+rVV10", "starting_structure": "a measured one from the Crystallography Open Database"}, "values": {"host_band_gap_eV": 1.47, "stable_charges": [0, -1, -2], "transition_levels": [{"charges": "0/-1", "above_valence_band_eV": 0.28, "below_conduction_band_eV": 1.2}, {"charges": "-1/-2", "above_valence_band_eV": 0.8, "below_conduction_band_eV": 0.67}], "capture_of_a_carrier": {"charge_before": -2, "captures": "hole", "zero_phonon_line_eV": 0.8, "relaxation_energy_eV": 0.02, "mean_phonon_energy_meV": null, "huang_rhys_factor": null, "classical_barrier_to_nonradiative_capture_eV": null, "emission_peak_if_radiative_eV": 0.78, "emission_width_at_300_K_eV": 0.07}}, "ground_state": {"method": "r²SCAN+rVV10", "program": "our DFT code", "energy_above_hull_meV_per_atom": 0, "magnetic_order": "none"}, "notes_on_the_results": {"notes": ["VASP then relaxed the perfect cell and four of the defect's structures in DD-RSH-CAM, on the same lattice but without dispersion forces. The perfect cell's atoms moved by up to 0.02 Å, which gained 0.23 eV, and the defect's structures were given the same moves beforehand. The valence-band top is the perfect cell's highest level, moved by r²SCAN's step from its k-point to the true top. The gap of 1.47 eV is DD-RSH-CAM's by our DFT code on r²SCAN's structure, less the 0.01 eV by which relaxing narrowed it at the cell's k-point. DD-RSH-CAM's share of exact exchange falls from 100% at short range to 8% at long range, which is the inverse of the crystal's electronic permittivity, and is half way between at 0.3 Å. Where a band edge is made of d levels whose shell isn't full, DD-RSH-CAM's gap can be far too wide: by 1 to 3 eV in the monoxides from MnO to NiO (Liu et al., 2020, J. Phys.: Condens. Matter 32, 015502). In our tests it is 0.7 eV too wide in TiO₂, whose shell is empty, and in LiCoO₂, whose cobalt has no moment, it is 6.5 eV where HSE06 gives 4.2.", "With r²SCAN+rVV10, VASP also relaxed the states that are stable or nearly so in a larger supercell, of 114 atoms whose images lie 13.8 Å apart, and corrected them likewise. That changed their energies by −0.13 eV at 0, −0.14 eV at −1 and −0.18 eV at −2. DD-RSH-CAM wasn't run in that cell, and its energies at those charges are given the same changes.", "As the Fermi level rises through the gap, the defect's charge goes from 0 to −1, then −2. (0/−1) lies 0.28 eV above the valence-band top and 1.20 eV below the conduction-band bottom. (−1/−2) lies 0.80 eV above the valence-band top and 0.67 eV below the conduction-band bottom. No positive state was found to be stable in the gap (though the crossing (+1/0) lies only 0.39 eV inside the valence band).", "Counting from the valence-band top, the study from r²SCAN+rVV10's energies, in HSE06's gap of 1.5 eV, has (0/−1) at 0.35 eV; (−1/−2) at 0.78 eV. That puts (0/−1) 1.12 eV and (−1/−2) 0.70 eV below HSE06's conduction-band bottom.", "At a charge of 0, it has 6 S at 2.47 Å, where Mo had 6 S at 2.39 Å. At a charge of −1, with one unpaired electron and 76% of the atoms' spin on six Mo, it has 6 S at 2.47 Å, where Mo had 6 S at 2.39 Å. At a charge of −2, it has 6 S at 2.47 Å, where Mo had 6 S at 2.39 Å.", "The defect's own relaxation in DD-RSH-CAM gained 0.00 eV at +1, 0.00 eV at 0, 0.00 eV at −1 and 0.00 eV at −2.", "At a charge of −2 the defect can capture a hole from the valence-band top, which frees 0.80 eV. The atoms then move, by 0.3 amu^½ Å in mass-weighted distance, and give 0.02 eV to phonons, so the emission peaks at 0.78 eV. They relax too little within the cell for the phonons' energy to be told from noise, but by a classical estimate the band is 0.07 eV wide at half its height at 300 K. As it came, that energy is 46 meV, for a Huang–Rhys factor of 0.3, which is only for information. The two states' parabolas cross 9.6 eV up, which is the classical barrier to capture without light. Any error in DD-RSH-CAM's gap passes into these energies. This isn't the light of a transition within Hf's own d or f shells, which wasn't calculated. With so little relaxation the barrier can't be told from noise either. This hybrid's light wasn't checked against measurement.", "The functionals r²SCAN+rVV10, HSE06 and DD-RSH-CAM agree that this defect can turn negative (an acceptor level), and that it is stable at a charge of 0, −1 and −2. A level counts here however deep it is, and needn't dope the crystal. Of the levels that can be compared, (0/−1) differs most: r²SCAN+rVV10, HSE06 and DD-RSH-CAM put it 24%, 18% and 19% of the way up their gaps, and differ by 6% of the gap. These results aren't independent: each hybrid starts from r²SCAN+rVV10's structures and spins and tries no other charge, and r²SCAN+rVV10 takes HSE06's band edges.", "Across a series of dopants on Mo's site in this crystal, r²SCAN+rVV10, HSE06 and DD-RSH-CAM agree on the trend of the levels that all three give as values. Among 20 dopants, 224 pairs of those levels have the same charges and lie at least 5% of the gap apart in some functional, and all three put 224 of these pairs in the same order. That leaves out any level that one of them doesn't settle, on which they may agree less. On whether a dopant can turn positive, negative, both or neither anywhere in the gap, they agree for 19 of the 20 whose stable charges all three give.", "The remaining notes are on the crystal's structure and ground state.", "At its size, the gap in r²SCAN+rVV10 is typically 20 to 40% too narrow, by our tests, and can be under half the real one."]}, "run_times": {"this_property": ["Our DFT code, r²SCAN DFPT permittivity and Born charges with their ground state (6 atoms, 243 k-points, further k-points of its own for the field's response): 32 s on 4 vCPUs (Intel Xeon).", "Our DFT code, RPA@r²SCAN dielectric matrix at one q-point with its ground state (6 atoms, 9 k-points, 973 empty bands, 150 eV screening cutoff): 5 s on 16 vCPUs (AMD EPYC).", "Our DFT code, DD-RSH-CAM single point (6 atoms, 243 k-points): 16 s on 16 vCPUs (AMD EPYC).", "Our DFT code, DD-RSH-CAM's screened stand-in single point with band energies (6 atoms, 243 k-points, bands at 4 k-points): 43 s on 16 vCPUs (AMD EPYC).", "Our DFT code, r²SCAN single point, 2 runs (6 atoms): 4 s (98 k-points) and 9 s (432 k-points) on 4 vCPUs (Intel Xeon).", "Our DFT code, r²SCAN single point with band energies, 4 runs (6 atoms): from 7 s (98 k-points, bands at 8 k-points) to 11 s (98 k-points, bands at 79 k-points) on 4 vCPUs (Intel Xeon), summing to 34 s.", "Our DFT code, HSE06 single point with band energies (6 atoms, 243 k-points, bands at 4 k-points): 47 s on 16 vCPUs (Intel Xeon).", "Our DFT code, r²SCAN DFPT Γ-point phonons, permittivity and Born charges with their ground state (6 atoms, 243 k-points, further k-points of its own for the field's response): 12 s on 16 vCPUs (Intel Xeon).", "pydefect, finite-size charge corrections, 25 runs: 1 to 4 s each on 4 vCPUs (AMD EPYC), summing to 58 s.", "Its runs, timed or not, include those on the perfect crystal, and the semilocal search for the defect's structures."]}}